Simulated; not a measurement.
{"formula": "Cd2ZnTe2Se", "space_group": "Cmc2_1", "property": "point defect", "of": {"defect": "Se on Te's site"}, "method": {"name": "r²SCAN+rVV10 supercell at one k-point, searched from several starting structures in PBEsol, corrected for its size, and set against HSE06's band edges", "program": "VASP 6.6.1, with our DFT code for the band edges and the permittivity, and pydefect 0.10.1 for the correction", "known_error": "This sort of defect wasn't checked systematically, but donors' levels deeper than 0.1 eV were 0.4 eV from measured ones on average, and anion vacancies' 0.6 eV; formation energies were 0.5 eV off for Schottky and Frenkel pairs, nearly all in halides, and a like calculation of neutral oxygen vacancies was 0.8 eV off."}, "notes": ["Charges from +2 to −2 were calculated, in a supercell of 48 atoms whose images lie 10.4 Å apart. There, at one mean-value k-point, away from Γ, VASP relaxed 15 defect structures with PBEsol, and then, with r²SCAN+rVV10, the best at each charge that the defect held. A relaxation stops, often at its first step in the second functional, once it is predicted to gain under 4 meV more in the first or 8 meV in the second, and that gain is counted. One that runs out of steps may have up to 50 meV left. The size correction (after Kumagai and Oba) uses a static permittivity of 10.0 to 10.5 by axis.", "An electron that might trap itself beside it wasn't sought. Only the nearest neighbours are listed, so longer bonds may be left out.", "The remaining notes are on the crystal's structure and ground state.", "The gap in r²SCAN+rVV10 is typically 20 to 30% too narrow, by our tests.", "With spin–orbit coupling a gap in r²SCAN+rVV10 is usually too narrow, so it needn't be nearer the real one than the gap without."], "values": {"host_band_gap_eV": 1.75, "stable_charges": [0], "transition_levels": [], "formation_energy_with_fermi_level_at_valence_band_top_eV": {"0": 0.02}, "formation_energy_with_fermi_level_in_mid_gap_eV": 0.02, "growth_for_these_energies": {"favours_the_defect": "most", "chemical_potentials_from_elements_at_0_K_eV": {"Se": -1.45, "Te": -1.03}, "in_equilibrium_with": ["the phases into which the crystal would decompose, in its place", "solid CdTe from the Materials Project", "solid CdSe from the Materials Project"]}, "opposite_growth": {"chemical_potentials_from_elements_at_0_K_eV": {"Se": -0.59, "Te": 0.0}, "in_equilibrium_with": ["the phases into which the crystal would decompose, in its place", "solid ZnSe from the Materials Project", "solid ZnTe from the Materials Project"], "adds_to_formation_energy_eV": 0.17}}, "structure": {"cell": {"a": 13.283, "b": 7.594, "c": 7.158}, "sites": [["Cd", "8b", 0.1564, 0.1779, 0], ["Zn", "4a", 0, 0.3558, 0.4768], ["Te", "8b", 0.1562, 0.1794, 0.6063], ["Se", "4a", 0, 0.3562, 0.1321]], "relaxed_in": "r²SCAN+rVV10", "starting_structure": "a calculated one from the Alexandria database"}, "ground_state": {"method": "r²SCAN+rVV10", "program": "our DFT code", "energy_above_hull_meV_per_atom": 30, "magnetic_order": "none"}, "notes_on_the_results": {"notes": ["Aligned by the mean electrostatic potential, HSE06's valence-band top lies 0.24 eV below r²SCAN+rVV10's, and its conduction-band bottom 0.20 eV above r²SCAN+rVV10's, whose gap is 1.31 eV with the supercell's settings. These values leave out spin–orbit coupling, which narrows the ground state's gap by 0.20 eV. Unless it is said below, a deep level stays put while those edges move, so its depth changes by that edge's shift.", "The defect is neutral at every Fermi level, with no level in the gap.", "At a charge of 0, it has 1 Zn at 2.49 Å and 3 Cd at 2.69 Å, where Te had 1 Zn at 2.64 Å and 3 Cd at 2.82 Å.", "These energies put the crystal 30 meV per atom above its competing phases of other formulas, which is within the functional's error, so it is taken as level with them, which narrows the chemical potentials' range or fixes them."]}, "run_times": {"this_property": ["Our DFT code, r²SCAN single point, 2 runs (12 atoms): 11 s (36 k-points) and 20 s (120 k-points) on 4 vCPUs (AMD EPYC 9R45).", "Our DFT code, r²SCAN single point with band energies, 3 runs (12 atoms): from 31 s (64 k-points, bands at 4 k-points) to 43 s (36 k-points, bands at 51 k-points) on 4 vCPUs (Intel Xeon), summing to 1.9 min.", "Our DFT code, HSE06 single point (12 atoms, 48 k-points): 3.2 min on 16 vCPUs (AMD EPYC).", "Our DFT code, r²SCAN DFPT Γ-point phonons, permittivity and Born charges with their ground state (12 atoms, 72 k-points, 6×6×6 k-mesh for the density and further k-points of its own for the field's response): 3.8 min on 16 vCPUs (Intel Xeon).", "pydefect, finite-size charge corrections, 12 runs: 2 to 3 s each on 4 vCPUs, summing to 26 s.", "Its runs, timed or not, include those on the perfect crystal, and any on an element, but not those behind its hull of competing phases."]}}